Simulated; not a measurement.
{"material": "Fd-3m LaRh₂(100) on Pnma Ir₃Si₄(100)", "family": "joints between two conductors", "design": {"substrate": "Ir3Si4", "film": "LaRh2", "fit": 1}, "method": "One abrupt interface between two stoichiometric slabs in vacuum, at 0 K, with the film strained to the substrate. Indices are on the axes of each space group's standard setting. Each crystal was relaxed beforehand in r²SCAN+rVV10 in VASP. The learned potential PET-MAD ranked its faces and endings, and with D3 chose the arrangement, and but for magnetic metals and some other magnets set the film's thinning and inner displacements and each slab's far face, which DFT holds as they are. r²SCAN+rVV10 in our DFT code (PAW, 480 eV, dipole correction) relaxed up to 6 Å on each side of the interface, and the same atoms of each slab alone, for up to three pairs of endings. The values are those of the pair with the highest work of separation less the cost of its two cuts, which is the potential's less what the bare slabs gain in DFT.", "check_against_measurements": {"summary": "The works were compared with published values for 30 pairs. The 6 pairs of solid elements, whose values rest on estimated surface energies, were 0.27 J/m² off (root mean square), but the 24 of a metal on a carbide, nitride or boride, mostly measured as liquid drops and then raised by 28% (the median by which the solid metals' calculated surface energies exceed their liquids' measured surface tensions), were 1.3 J/m² too high on average, and their differences hardly beat predicting none (1.15 against 1.26 J/m²). The work functions of 41 faces, nearly all of elements, were 0.31 eV off, and 0.11 eV too low on average. Works between other compounds, and the distance, are unchecked. About a fifth of the library was added after this comparison: most of its magnets, ordered alloys and semimetals, every crystal of over 24 atoms, and those with Pr, Nd or a noble gas.", "properties": {"work of separation": {"bar": "missed, with an error in a change of 1.18 J/m², against a bar of 0.45 and 1.44 for predicting no change", "least_change_taken_as_resolved": "1.45 J/m²"}, "contact potential": {"bar": "missed, with an error in a change of 0.41 eV, against a bar of 0.30 and 0.82 for predicting no change", "least_change_taken_as_resolved": "0.45 eV"}}}, "warnings": ["Only those faces of Ir₃Si₄ that have small cells were tried, so it may have one of lower energy.", "Nothing tests how far the two crystals would react in time, or whether this interface could be grown. Other faces, endings or oxygen contents can give very different values."], "caution": "Some of these results are doubtful; see the notes after them.", "substrate": {"formula": "Ir3Si4", "space_group": "Pnma", "lattice_lengths_A": [18.859, 3.691, 5.79], "face": "(100)", "cells_in_the_ending": 1, "outer_planes_before_relaxing": "Si, Si at 1.0 Å, Ir₂ at 1.6 Å, Si at 2.6 Å", "on_the_relaxed_bare_face": "each element's outermost atom lies at a depth of 0.0 Å for Si and 1.5 Å for Ir", "bare_work_function_eV": 4.53}, "film": {"formula": "LaRh2", "space_group": "Fd-3m", "lattice_lengths_A": [7.628, 7.628, 7.628], "face": "(100)", "cells_in_the_ending": 1, "outer_planes_before_relaxing": "Rh₂, La at 1.0 Å, Rh₂ at 1.9 Å, La at 2.9 Å", "on_the_relaxed_bare_face": "each element's outermost atom lies at a depth of 0.0 Å for Rh and 0.2 Å for La", "note": "The lattice lengths are the unstrained crystal's, and the bare levels the strained film's.", "bare_work_function_eV": 3.85}, "fit": "3 cells of LaRh₂(100) on 4 of Ir₃Si₄(100), with [001] along [010], in 85.5 Å² and 175 atoms; the film is strained by +1.2% and −3.2% in the plane and +1.6% along its normal", "values": {"work_of_separation_J_per_m2": 4.13, "shortest_distance_across_A": 2.26, "contact_potential_eV": -0.68}, "standard_errors": {}, "definitions": {"work_of_separation_J_per_m2": "The energy to part the interface into two relaxed slabs, with the film still strained.", "shortest_distance_across_A": "The shortest distance between an atom of the substrate and one of the film.", "contact_potential_eV": "The film's work function less the substrate's, on the bare faces that join."}, "search": ["the learned potential PET-MAD, with D3's dispersion, relaxed 96 placings of 9 pairs of endings, and has a work of separation of 4.37 J/m² for this one", "Ir₃Si₄ ends, before relaxing and in one cell of its face, in Si, Si at 1.0 Å, Ir₂ at 1.6 Å, Si at 2.6 Å", "LaRh₂ ends, before relaxing and in one cell of its face, in Rh₂, La at 1.0 Å, Rh₂ at 1.9 Å, La at 2.9 Å"], "other_endings": ["in the same DFT with LaRh₂ ending in Rh, La at 1.0 Å, Rh₂ at 1.9 Å, La at 2.9 Å (the cut goes through a plane of Rh₂, and leaves it partly filled, with Rh), which ranks 0.64 J/m² behind: contact potential −1.44 eV and work of separation 3.65 J/m², with a bare work function of 3.09 eV for LaRh₂ and Rh–Si nearest across (its joined cell's furthest atom, of Si, moved 1.69 Å; less sure, for a rearranged joined cell and a rearranged bare slab)", "in the same DFT with Ir₃Si₄ ending in Si, Ir at 0.3 Å, Ir at 1.5 Å, Si at 1.9 Å and LaRh₂ ending in Rh, La at 1.0 Å, Rh₂ at 1.9 Å, La at 2.9 Å (the cut goes through a plane of Rh₂, and leaves it partly filled, with Rh), which ranks 0.65 J/m² behind: contact potential −1.61 eV and work of separation 3.64 J/m², with a bare work function of 4.71 eV for Ir₃Si₄, a bare work function of 3.09 eV for LaRh₂ and Rh–Si nearest across (its joined cell's furthest atom, of Si, moved 3.39 Å; less sure, for a rearranged joined cell and a rearranged bare slab)"], "bonding": "shortest distance across 2.26 Å (Rh–Si, the film's atom first); contacts within 1.17 times their covalent radii and 0.7 Å of both atoms' shortest: Rh–Si 25.7 per nm² at 2.26–2.57 Å, Rh–Ir 9.4 per nm² at 2.75–2.89 Å, La–Ir 3.5 per nm² at 3.32–3.76 Å, La–Si 1.2 per nm² at 3.51 Å", "structure": {"cell_A": [[-7.382, 0.0, 0.0], [-3.691, -11.58, 0.0], [0.0, 0.0, 44.8]], "symbols": "Si Ir Ir Si Si Si Ir Ir Si Si Ir Ir Si Si Si Ir Ir Si Si Si Ir Ir Si Si Ir Ir Si Si Si Ir Ir Si Si Si Ir Ir Si Si Ir Ir Si Si Si Ir Ir Si Si Si Ir Ir Si Si Ir Ir Si Si Si Ir Ir Si Si Si Ir Ir Si Si Ir Ir Si Si Si Ir Ir Si Si Si Ir Ir Si Si Ir Ir Si Si Si Ir Ir Si Si Si Ir Ir Si Si Ir Ir Si Si Si Ir Ir Si Si Si Ir Ir Si Si Ir Ir Si Si La Rh Rh La Rh Rh La Rh Rh La Rh Rh La Rh Rh La Rh Rh La Rh Rh La Rh Rh La Rh Rh La Rh Rh La Rh Rh La Rh Rh La Rh Rh La Rh Rh La Rh Rh La Rh Rh La Rh Rh La Rh Rh La Rh Rh La Rh Rh La Rh Rh", "substrate_atoms": 112, "positions_from_the_learned_potential_A": [[-4.61, -3.21, 6.61], [-6.46, -4.6, 6.95], [-4.62, -1.24, 8.01], [-6.46, -2.73, 8.34], [-6.46, -5.4, 9.11], [-4.61, -2.26, 10.11], [-6.46, -3.53, 10.7], [-8.31, -11.57, 10.74], [-6.46, -1.25, 11.74], [-4.61, -4.15, 12.49], [-6.46, -2.9, 13.51], [-4.61, -0.62, 13.55], [-6.46, -5.14, 14.12], [-4.61, -2.45, 15.12], [-4.61, -5.64, 15.9], [-6.46, -4.03, 16.24], [-4.61, -1.76, 17.42], [-6.46, -0.15, 17.77], [-6.46, -3.34, 18.54], [-4.61, -0.64, 19.55], [-6.47, -5.16, 20.13], [-4.61, -2.9, 20.1], [-6.48, -1.67, 21.15], [-4.63, -4.51, 21.88], [-6.36, -5.76, 22.99], [-4.63, -2.18, 22.85], [-6.41, -3.5, 23.6], [-4.59, -0.19, 24.06], [-8.3, -3.21, 6.61], [-2.77, -4.6, 6.95], [-0.92, -1.24, 8.01], [-2.77, -2.73, 8.34], [-2.77, -5.4, 9.11], [-0.92, -2.26, 10.11], [-2.77, -3.53, 10.7], [-4.62, -11.57, 10.74], [-2.77, -1.25, 11.74], [-8.3, -4.15, 12.49], [-2.77, -2.9, 13.51], [-0.92, -0.62, 13.55], [-2.77, -5.14, 14.12], [-0.92, -2.45, 15.12], [-8.3, -5.64, 15.9], [-2.77, -4.03, 16.24], [-0.92, -1.76, 17.42], [-2.77, -0.15, 17.77], [-2.77, -3.34, 18.54], [-0.93, -0.66, 19.55], [-2.77, -5.16, 20.12], [-8.31, -2.93, 20.19], [-2.75, -1.68, 21.19], [-8.3, -4.58, 22.08], [-2.88, -5.69, 22.94], [-0.93, -2.27, 23.01], [-2.83, -3.45, 23.58], [-0.96, -0.46, 24.77], [-4.61, -9.0, 6.61], [-6.46, -10.39, 6.95], [-4.62, -7.03, 8.01], [-6.46, -8.52, 8.34], [-6.46, -11.19, 9.11], [-4.61, -8.05, 10.11], [-6.46, -9.32, 10.7], [-4.62, -5.78, 10.74], [-6.46, -7.04, 11.74], [-4.61, -9.94, 12.49], [-6.46, -8.69, 13.51], [-4.61, -6.41, 13.55], [-6.46, -10.93, 14.12], [-4.61, -8.24, 15.12], [-4.61, -11.43, 15.9], [-6.46, -9.82, 16.24], [-4.61, -7.55, 17.42], [-6.46, -5.94, 17.77], [-6.46, -9.13, 18.54], [-4.61, -6.41, 19.55], [-6.45, -10.96, 20.1], [-4.61, -8.66, 20.14], [-6.45, -7.42, 21.2], [-4.59, -10.17, 21.93], [-6.31, -11.53, 22.86], [-4.56, -7.99, 22.97], [-6.46, -9.27, 23.59], [-4.67, -6.44, 24.85], [-8.3, -9.0, 6.61], [-10.15, -10.39, 6.95], [-8.31, -7.03, 8.01], [-2.77, -8.52, 8.34], [-10.15, -11.19, 9.11], [-8.3, -8.05, 10.11], [-10.15, -9.32, 10.7], [-8.31, -5.78, 10.74], [-2.77, -7.04, 11.74], [-8.3, -9.94, 12.49], [-10.15, -8.69, 13.51], [-8.3, -6.41, 13.55], [-10.15, -10.93, 14.12], [-8.3, -8.24, 15.12], [-8.3, -11.43, 15.9], [-10.15, -9.82, 16.24], [-8.3, -7.55, 17.42], [-2.77, -5.94, 17.77], [-10.15, -9.13, 18.54], [-8.3, -6.42, 19.55], [-10.16, -10.96, 20.08], [-8.3, -8.68, 20.1], [-2.76, -7.42, 21.21], [-8.31, -10.27, 21.89], [-10.28, -11.55, 22.83], [-8.31, -7.98, 22.82], [-10.07, -9.31, 23.67], [-8.43, -9.03, 25.91], [-0.74, -2.21, 38.19], [-8.39, -4.52, 37.2], [-3.08, -2.67, 37.14], [-5.66, -3.55, 36.17], [-1.21, -2.69, 35.2], [-2.98, -4.7, 35.33], [-7.54, -5.52, 34.23], [-1.1, -0.73, 33.32], [-6.67, -2.69, 33.32], [-2.05, -3.65, 32.34], [-8.51, -6.54, 31.37], [-6.67, -4.61, 31.37], [-7.54, -1.81, 30.42], [-8.53, -4.61, 29.41], [-3.0, -2.71, 29.4], [-5.88, -3.86, 28.15], [-1.06, -2.7, 27.54], [-3.05, -4.59, 27.47], [-8.29, -4.94, 25.48], [-9.84, -11.0, 25.48], [-6.83, -2.18, 25.47], [-4.43, -6.07, 38.19], [-4.7, -8.38, 37.2], [-6.77, -6.53, 37.14], [-9.35, -7.41, 36.17], [-4.9, -6.55, 35.2], [-6.67, -8.56, 35.33], [-3.85, -9.38, 34.23], [-4.79, -4.6, 33.32], [-2.98, -6.55, 33.32], [-5.74, -7.51, 32.34], [-4.82, -10.4, 31.37], [-2.98, -8.47, 31.37], [-3.93, -5.55, 30.36], [-4.77, -8.41, 29.41], [-6.64, -6.51, 29.42], [-9.34, -7.3, 28.33], [-4.92, -6.48, 27.18], [-6.75, -8.46, 27.63], [-4.32, -9.18, 26.47], [-4.58, -4.18, 24.99], [-2.47, -7.35, 25.08], [-8.12, -9.93, 38.19], [-4.7, -0.66, 37.2], [-10.47, -10.39, 37.14], [-5.66, -11.27, 36.17], [-8.59, -10.41, 35.2], [-6.67, -0.84, 35.33], [-3.85, -1.66, 34.23], [-8.48, -8.46, 33.32], [-6.67, -10.41, 33.32], [-9.43, -11.37, 32.34], [-4.82, -2.68, 31.37], [-2.98, -0.75, 31.37], [-7.62, -9.4, 30.42], [-4.86, -0.87, 29.48], [-10.36, -10.35, 29.48], [-5.69, -11.42, 28.56], [-8.47, -10.5, 27.74], [-6.68, -0.78, 27.7], [-3.71, -1.85, 26.46], [-6.77, -7.54, 25.09], [-6.7, -10.7, 25.51]], "relaxed_positions_A": [[-4.61, -3.21, 6.61], [-6.46, -4.6, 6.95], [-4.62, -1.24, 8.01], [-6.46, -2.73, 8.34], [-6.46, -5.4, 9.11], [-4.61, -2.26, 10.11], [-6.46, -3.53, 10.7], [-8.31, -11.57, 10.74], [-6.46, -1.25, 11.74], [-4.61, -4.15, 12.49], [-6.46, -2.9, 13.51], [-4.61, -0.62, 13.55], [-6.46, -5.14, 14.12], [-4.61, -2.45, 15.12], [-4.61, -5.64, 15.9], [-6.46, -4.03, 16.24], [-4.61, -1.76, 17.42], [-6.46, -0.15, 17.77], [-6.46, -3.34, 18.54], [-4.61, -0.65, 19.55], [-6.46, -5.17, 20.13], [-4.62, -2.9, 20.12], [-6.47, -1.67, 21.17], [-4.64, -4.53, 21.91], [-6.38, -5.75, 23.0], [-4.65, -2.22, 22.87], [-6.45, -3.5, 23.67], [-4.61, -0.24, 24.1], [-8.3, -3.21, 6.61], [-2.77, -4.6, 6.95], [-0.92, -1.24, 8.01], [-2.77, -2.73, 8.34], [-2.77, -5.4, 9.11], [-0.92, -2.26, 10.11], [-2.77, -3.53, 10.7], [-4.62, -11.57, 10.74], [-2.77, -1.25, 11.74], [-8.3, -4.15, 12.49], [-2.77, -2.9, 13.51], [-0.92, -0.62, 13.55], [-2.77, -5.14, 14.12], [-0.92, -2.45, 15.12], [-8.3, -5.64, 15.9], [-2.77, -4.03, 16.24], [-0.92, -1.76, 17.42], [-2.77, -0.15, 17.77], [-2.77, -3.34, 18.54], [-0.92, -0.66, 19.56], [-2.76, -5.17, 20.11], [-8.3, -2.92, 20.19], [-2.76, -1.67, 21.19], [-8.3, -4.56, 22.09], [-2.87, -5.69, 22.96], [-0.95, -2.26, 22.99], [-2.82, -3.44, 23.59], [-0.96, -0.44, 24.72], [-4.61, -9.0, 6.61], [-6.46, -10.39, 6.95], [-4.62, -7.03, 8.01], [-6.46, -8.52, 8.34], [-6.46, -11.19, 9.11], [-4.61, -8.05, 10.11], [-6.46, -9.32, 10.7], [-4.62, -5.78, 10.74], [-6.46, -7.04, 11.74], [-4.61, -9.94, 12.49], [-6.46, -8.69, 13.51], [-4.61, -6.41, 13.55], [-6.46, -10.93, 14.12], [-4.61, -8.24, 15.12], [-4.61, -11.43, 15.9], [-6.46, -9.82, 16.24], [-4.61, -7.55, 17.42], [-6.46, -5.94, 17.77], [-6.46, -9.13, 18.54], [-4.61, -6.42, 19.55], [-6.46, -10.97, 20.09], [-4.62, -8.67, 20.13], [-6.45, -7.43, 21.23], [-4.61, -10.17, 21.94], [-6.35, -11.52, 22.86], [-4.59, -7.98, 22.98], [-6.47, -9.27, 23.6], [-4.65, -6.43, 24.85], [-8.3, -9.0, 6.61], [-10.15, -10.39, 6.95], [-8.31, -7.03, 8.01], [-2.77, -8.52, 8.34], [-10.15, -11.19, 9.11], [-8.3, -8.05, 10.11], [-10.15, -9.32, 10.7], [-8.31, -5.78, 10.74], [-2.77, -7.04, 11.74], [-8.3, -9.94, 12.49], [-10.15, -8.69, 13.51], [-8.3, -6.41, 13.55], [-10.15, -10.93, 14.12], [-8.3, -8.24, 15.12], [-8.3, -11.43, 15.9], [-10.15, -9.82, 16.24], [-8.3, -7.55, 17.42], [-2.77, -5.94, 17.77], [-10.15, -9.13, 18.54], [-8.3, -6.43, 19.56], [-10.15, -10.97, 20.08], [-8.3, -8.68, 20.1], [-2.77, -7.42, 21.23], [-8.32, -10.27, 21.91], [-10.28, -11.53, 22.83], [-8.32, -7.98, 22.82], [-10.1, -9.29, 23.67], [-8.42, -9.01, 25.98], [-0.72, -2.2, 38.23], [-8.37, -4.5, 37.24], [-3.06, -2.66, 37.18], [-5.64, -3.53, 36.22], [-1.19, -2.68, 35.25], [-2.96, -4.68, 35.37], [-7.52, -5.51, 34.28], [-1.08, -0.72, 33.37], [-6.65, -2.67, 33.37], [-2.03, -3.63, 32.38], [-8.49, -6.53, 31.42], [-6.65, -4.6, 31.41], [-7.55, -1.82, 30.49], [-8.53, -4.62, 29.48], [-2.98, -2.68, 29.48], [-5.85, -3.84, 28.21], [-1.04, -2.73, 27.59], [-3.04, -4.58, 27.54], [-8.32, -4.96, 25.58], [-9.85, -10.96, 25.49], [-6.9, -2.14, 25.49], [-4.41, -6.06, 38.23], [-4.68, -8.36, 37.24], [-6.76, -6.52, 37.18], [-9.33, -7.39, 36.22], [-4.88, -6.54, 35.25], [-6.65, -8.54, 35.37], [-3.83, -9.37, 34.28], [-4.77, -4.58, 33.37], [-2.96, -6.53, 33.37], [-5.72, -7.49, 32.38], [-4.8, -10.39, 31.42], [-2.96, -8.46, 31.41], [-3.92, -5.53, 30.43], [-4.73, -8.39, 29.45], [-6.62, -6.47, 29.42], [-9.34, -7.34, 28.44], [-4.87, -6.53, 27.2], [-6.73, -8.44, 27.65], [-4.32, -9.23, 26.51], [-4.55, -4.16, 25.02], [-2.46, -7.37, 25.1], [-8.1, -9.92, 38.23], [-4.68, -0.64, 37.24], [-10.45, -10.38, 37.18], [-5.64, -11.25, 36.22], [-8.57, -10.4, 35.25], [-6.65, -0.82, 35.37], [-3.83, -1.65, 34.28], [-8.46, -8.44, 33.37], [-6.65, -10.4, 33.37], [-9.41, -11.35, 32.38], [-4.8, -2.67, 31.42], [-2.96, -0.74, 31.41], [-7.57, -9.38, 30.5], [-4.85, -0.83, 29.55], [-10.31, -10.36, 29.53], [-5.66, -11.44, 28.64], [-8.42, -10.56, 27.74], [-6.65, -0.78, 27.75], [-3.62, -1.86, 26.49], [-6.76, -7.54, 25.09], [-6.72, -10.71, 25.52]], "largest_force_eV_per_A": 0.046}, "notes_on_the_results": {"warnings": ["The joined cell has rearranged, moving an atom of Si in Ir₃Si₄ by 3.1 Å and an atom of Rh in LaRh₂ by 2.7 Å, and another search could end elsewhere.", "The crystals have begun to react or mix, and the values include that. These atoms have lost at least half of their shortest bonds to their own crystal, and are bonded to the other: 1 Si of Ir₃Si₄ (from Ir to Rh) and 1 Rh of LaRh₂ (from Rh to Si)."]}, "run_times": ["structure search with the learned potential PET-MAD and D3 (175 atoms): 1,744 s on 16 vCPUs (AMD EPYC).", "r²SCAN+rVV10 relaxation of a slab in our DFT code, 7 runs (63 to 175 atoms): 110 to 1,079 s each on 16 vCPUs (AMD EPYC).", "r²SCAN+rVV10 single point of a slab in our DFT code, 3 runs (175 atoms): 309 to 492 s each on 60 vCPUs (AMD EPYC, Intel Xeon).", "r²SCAN+rVV10 single point of a slab in our DFT code, 4 runs (63 to 112 atoms): 175 to 211 s each on 16 vCPUs (AMD EPYC, Intel Xeon)."]}